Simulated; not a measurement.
{"material": "amorphous SiO₂/largely crystalline HfO₂ with an oxide layer of 75% Sr and 25% Ho", "family": "dipole layers between amorphous silica and largely crystalline hafnia", "design": {"dopant": "Sr", "codopant": "Ho", "share": 25}, "added_cations_1e14_per_cm2": {"Ho": 1.81, "Sr": 5.44}, "method": "Learned potentials made this structure. NEP89 quenched the two films, and PET-MAD relaxed them, and then, with every mass set to 25 u, melted the middle of the stack at 5000 K, held it at 3200 K for 4.5 ps, cooled it to 1400 K in 9 ps and then to 100 K, and relaxed it. r²SCAN in our DFT code at 500 eV (PAW, Γ point, dipole correction) then relaxed it for up to 12 steps, towards 0.12 eV/Å. Atoms tagged 0 stayed where the potentials put them, and those tagged 2 moved as one body. The undoped stacks' and crystalline oxides' values were calculated beforehand in our DFT code, with the same PAW files. A threshold shift is the vacuum step of a blank, which is the same stack with a layer of HfO₂, less this stack's. The learned potential is poor for open 4f shells, so it melted Y in place of Ho, and only the DFT relaxation tells the two apart. There Ho is trivalent, with its 4f electrons held in the core, so their levels are left out of the gap.", "check_against_measurements": "This method missed its check: for six elements, differences between mean shifts were 0.32 V off, where 0.25 was allowed and predicting no change gives 0.44. That supports a large change's direction, and not its size. The other quantities are unchecked. No measured shift was compared for Ho. Measured with Sr alone, in other stacks: the most negative of five caps of unknown dose (Kirsch et al., Applied Physics Letters, 2008), whose shifts were 0.25 to 0.6 V in size (Sivasubramani et al., VLSI Symposium 2007).", "limits": "There is no silicon channel, gate metal or fixed charge, and the layer was put at the interface by hand. The potentials have no explicit long-range electrostatics. PET-MAD's energies favour large dipoles more than r²SCAN's do, so it probably exaggerates differences between layers. The slab's free faces can set its gap. The melt's height is fixed by an assumed volume for each oxide, which the added thickness mostly repeats.", "note": "This is one small glass. Its step scatters from glass to glass by 0.6 to 1.2 V, depending on the layer, so only the mean of many is a prediction. A state's shares are as our DFT code divides it among the atoms, and another division would give other shares.", "caution": "Some of these results are doubtful; see the notes after them.", "zero_of_the_shifts": "The blank only adds HfO₂ to HfO₂, which should shift nothing, yet its vacuum step lies 0.26 ± 0.05 V from that of the stack with no layer, for an unknown cause. So the zero of these shifts is unsure by about that much, and those from the blank were mostly more negative than the measured ones.", "threshold_shift_of_all_cells_V": {"mean": -0.954, "standard_error": 0.081, "cells": 128, "mean_from_the_stack_with_no_layer": -0.689}, "r2SCAN": {"vacuum_step_hafnia_less_silica_eV": -0.62, "slab_gap_eV": 3.997, "highest_filled_state_shares": {"Si": 0.01, "O": 0.94, "Hf": 0.03, "Sr": 0.02, "Ho": 0.0}, "lowest_empty_state_shares": {"Si": 0.04, "O": 0.57, "Hf": 0.06, "Sr": 0.22, "Ho": 0.11}, "threshold_shift_V": -0.981, "largest_force_left_eV_per_angstrom": 0.075, "dopants": {"Ho": {"effective_coordination_number": 4.67, "oxygen_bond_angstrom": 2.205, "share_of_its_oxygens_on_Si": 0.22, "share_of_its_oxygens_on_Hf": 0.67}, "Sr": {"effective_coordination_number": 4.35, "oxygen_bond_angstrom": 2.48, "share_of_its_oxygens_on_Si": 0.55, "share_of_its_oxygens_on_Hf": 0.41}}, "Si_O_Si_bridges": 44, "oxygens_on_one_Si": 8, "O_O_bonds": 0}, "structure_from_the_learned_potentials": {"cell_angstrom": [10.5, 10.5, 29.0], "elements": "Si Si Si Si O Si O O O O O O O O Si O Si O O O O Si Si O Si O Si Si O Si O Si O O Si O O Si Si O Si O O O Si O Si O O O O O O O O Si O O O Si O O O O O O Si O O O Si O O O O Hf Hf Hf O O Hf O Hf O Hf O O Hf O O Hf Hf O O Hf Hf O O Hf Hf O O O O Hf O O Hf O Hf O O Hf O O O O O O O Hf O O O O Hf Hf O O O O O Hf Hf O O O O O O O O Hf Hf O O Sr Ho O Ho O Sr O Sr Sr Sr O O Sr O O", "tags": "10110101010010101001100110010000001010010001110011011111001011010101111012222222211112211112212111111122111221212121221211121121221112221212222211111111111111111", "positions_angstrom": [[5.934, 1.233, 10.784], [0.029, 0.477, 6.204], [1.392, 10.072, 12.434], [1.234, 0.833, 9.731], [0.359, 4.674, 5.565], [8.949, 2.09, 10.694], [9.82, 3.483, 7.587], [9.501, 2.373, 12.158], [0.684, 6.24, 7.775], [7.584, 1.229, 10.715], [0.181, 1.954, 5.553], [3.672, 9.9, 7.856], [10.144, 7.386, 10.185], [10.15, 7.222, 5.576], [4.544, 3.851, 9.529], [7.643, 7.976, 5.654], [10.34, 6.124, 9.175], [6.54, 6.491, 7.452], [8.519, 3.264, 5.284], [5.438, 0.124, 9.662], [2.629, 6.578, 11.181], [5.299, 6.483, 8.464], [2.772, 0.63, 7.255], [1.863, 0.584, 11.208], [9.386, 8.515, 11.088], [7.267, 3.893, 7.506], [9.726, 9.904, 8.725], [2.017, 5.079, 11.061], [4.418, 3.445, 7.956], [9.18, 8.419, 6.081], [9.658, 9.838, 5.405], [4.358, 3.107, 6.385], [4.987, 6.878, 5.373], [2.139, 1.494, 8.483], [9.025, 2.851, 13.621], [1.559, 10.446, 6.413], [4.819, 7.581, 12.314], [0.732, 6.16, 6.145], [6.57, 6.749, 5.864], [5.32, 8.012, 9.017], [3.713, 6.039, 6.036], [9.44, 8.628, 7.7], [3.912, 6.239, 7.64], [5.402, 2.73, 10.315], [4.475, 9.402, 9.204], [1.597, 4.564, 12.54], [8.556, 4.02, 8.461], [9.779, 0.637, 7.649], [5.52, 0.796, 12.248], [10.365, 3.474, 14.389], [2.232, 6.563, 5.643], [10.296, 1.593, 9.934], [5.396, 5.308, 9.612], [8.158, 7.984, 11.961], [8.428, 3.414, 9.927], [1.224, 4.482, 14.158], [7.074, 5.351, 5.213], [8.817, 5.601, 8.784], [8.079, 4.173, 13.467], [9.993, 3.36, 5.976], [0.707, 5.076, 10.091], [2.454, 8.809, 12.697], [3.708, 4.437, 5.688], [0.782, 9.848, 9.226], [3.584, 1.677, 6.296], [8.482, 1.582, 14.447], [7.146, 3.866, 5.882], [3.153, 4.127, 10.332], [3.459, 8.967, 10.382], [8.809, 9.624, 10.006], [3.395, 7.937, 11.647], [5.812, 2.971, 5.652], [0.779, 2.824, 19.957], [0.717, 6.613, 23.734], [7.72, 6.612, 23.727], [4.22, 10.494, 22.256], [5.969, 2.658, 23.357], [7.719, 10.496, 22.258], [5.969, 4.129, 21.964], [9.472, 6.657, 21.771], [9.468, 2.658, 23.363], [5.846, 3.17, 18.046], [4.168, 9.484, 18.257], [9.61, 3.132, 18.115], [0.655, 9.531, 18.291], [5.97, 6.656, 21.771], [9.47, 4.129, 21.973], [4.181, 4.309, 18.51], [4.188, 8.043, 19.792], [4.356, 8.807, 16.238], [7.789, 9.59, 18.378], [7.72, 5.244, 22.254], [7.715, 3.806, 23.784], [0.707, 5.515, 20.118], [0.72, 5.246, 22.259], [7.778, 4.286, 18.315], [2.471, 5.612, 18.125], [7.694, 5.535, 20.038], [0.757, 4.278, 18.546], [2.49, 1.635, 19.639], [5.939, 0.458, 18.057], [9.432, 8.362, 18.069], [2.466, 1.409, 21.774], [2.468, 9.382, 21.973], [9.496, 1.703, 19.644], [0.74, 0.295, 20.033], [4.249, 5.511, 20.113], [0.717, 10.496, 22.259], [5.971, 1.406, 21.774], [5.999, 6.96, 19.689], [2.466, 6.66, 21.776], [2.398, 8.341, 18.069], [4.219, 5.244, 22.255], [4.185, 2.836, 19.917], [4.221, 6.611, 23.729], [7.759, 8.071, 19.909], [9.468, 9.38, 21.968], [4.22, 3.804, 23.782], [4.211, 0.273, 20.069], [5.97, 9.378, 21.967], [5.93, 1.69, 19.644], [7.708, 2.782, 19.732], [7.732, 4.085, 16.347], [0.719, 1.363, 23.734], [0.77, 9.602, 16.296], [9.45, 6.96, 19.615], [2.469, 2.658, 23.36], [9.427, 0.426, 18.085], [7.718, 9.054, 23.784], [0.716, 9.056, 23.785], [0.688, 8.037, 19.85], [9.522, 5.628, 18.023], [2.435, 6.982, 19.644], [2.468, 7.908, 23.361], [4.22, 9.053, 23.783], [0.719, 3.806, 23.787], [2.353, 3.811, 15.038], [7.719, 1.363, 23.733], [6.042, 8.44, 18.258], [4.218, 1.362, 23.728], [2.469, 4.13, 21.97], [9.469, 1.409, 21.777], [5.97, 7.906, 23.357], [9.468, 7.907, 23.357], [10.441, 9.304, 12.085], [5.878, 5.791, 17.984], [6.781, 1.785, 16.112], [8.868, 5.407, 15.171], [0.614, 5.912, 14.706], [6.189, 7.68, 16.242], [7.483, 9.488, 16.236], [6.322, 9.284, 12.994], [7.707, 0.298, 20.09], [1.826, 1.572, 15.796], [6.828, 5.927, 12.206], [2.184, 7.779, 15.645], [1.175, 0.332, 13.804], [7.322, 6.835, 14.582], [9.518, 9.873, 14.788], [2.553, 0.401, 18.018], [2.46, 3.105, 18.047]]}, "structure_after_r2SCAN": {"cell_angstrom": [10.5, 10.5, 29.0], "elements": "Si Si Si Si O Si O O O O O O O O Si O Si O O O O Si Si O Si O Si Si O Si O Si O O Si O O Si Si O Si O O O Si O Si O O O O O O O O Si O O O Si O O O O O O Si O O O Si O O O O Hf Hf Hf O O Hf O Hf O Hf O O Hf O O Hf Hf O O Hf Hf O O Hf Hf O O O O Hf O O Hf O Hf O O Hf O O O O O O O Hf O O O O Hf Hf O O O O O Hf Hf O O O O O O O O Hf Hf O O Sr Ho O Ho O Sr O Sr Sr Sr O O Sr O O", "tags": "10110101010010101001100110010000001010010001110011011111001011010101111012222222211112211112212111111122111221212121221211121121221112221212222211111111111111111", "positions_angstrom": [[5.914, 1.252, 10.859], [0.029, 0.477, 6.204], [1.345, 10.106, 12.325], [1.217, 0.831, 9.695], [0.359, 4.674, 5.565], [8.94, 2.083, 10.696], [9.82, 3.483, 7.587], [9.567, 2.396, 12.118], [0.684, 6.24, 7.775], [7.565, 1.235, 10.785], [0.181, 1.954, 5.553], [3.672, 9.9, 7.856], [10.1, 7.396, 10.171], [10.15, 7.222, 5.576], [4.543, 3.848, 9.524], [7.643, 7.976, 5.654], [10.327, 6.139, 9.164], [6.54, 6.491, 7.452], [8.519, 3.264, 5.284], [5.395, 0.102, 9.778], [2.575, 6.57, 11.149], [5.299, 6.483, 8.464], [2.772, 0.63, 7.255], [1.909, 0.597, 11.13], [9.322, 8.539, 11.045], [7.267, 3.893, 7.506], [9.726, 9.904, 8.725], [1.989, 5.068, 11.001], [4.418, 3.445, 7.956], [9.18, 8.419, 6.081], [9.658, 9.838, 5.405], [4.358, 3.107, 6.385], [4.987, 6.878, 5.373], [2.139, 1.494, 8.483], [9.061, 2.99, 13.536], [1.559, 10.446, 6.413], [4.737, 7.602, 12.292], [0.732, 6.16, 6.145], [6.57, 6.749, 5.864], [5.324, 8.017, 9.015], [3.713, 6.039, 6.036], [9.44, 8.628, 7.7], [3.912, 6.239, 7.64], [5.385, 2.728, 10.323], [4.462, 9.398, 9.215], [1.543, 4.52, 12.441], [8.556, 4.02, 8.461], [9.779, 0.637, 7.649], [5.513, 0.911, 12.356], [10.436, 3.443, 14.362], [2.232, 6.563, 5.643], [10.263, 1.55, 9.911], [5.4, 5.304, 9.602], [8.103, 8.063, 11.944], [8.407, 3.388, 9.906], [1.186, 4.564, 14.053], [7.074, 5.351, 5.213], [8.817, 5.601, 8.784], [8.261, 4.371, 13.249], [9.993, 3.36, 5.976], [0.678, 5.067, 10.045], [2.36, 8.816, 12.622], [3.708, 4.437, 5.688], [0.777, 9.834, 9.212], [3.584, 1.677, 6.296], [8.34, 1.791, 14.316], [7.146, 3.866, 5.882], [3.138, 4.134, 10.282], [3.389, 8.927, 10.318], [8.752, 9.635, 9.954], [3.328, 7.933, 11.604], [5.812, 2.971, 5.652], [0.41, 2.913, 19.478], [0.36, 6.71, 23.225], [7.363, 6.709, 23.218], [3.863, 10.591, 21.747], [5.612, 2.755, 22.848], [7.362, 10.592, 21.749], [5.612, 4.226, 21.455], [9.115, 6.754, 21.262], [9.112, 2.755, 22.854], [5.495, 3.287, 17.56], [3.84, 9.583, 17.793], [9.232, 3.237, 17.66], [0.313, 9.599, 17.842], [5.614, 6.753, 21.262], [9.113, 4.226, 21.464], [3.803, 4.405, 18.004], [3.85, 8.145, 19.329], [4.053, 8.882, 15.785], [7.439, 9.684, 17.834], [7.363, 5.34, 21.745], [7.358, 3.903, 23.275], [0.317, 5.609, 19.608], [0.363, 5.342, 21.75], [7.406, 4.338, 17.845], [2.103, 5.7, 17.652], [7.342, 5.631, 19.512], [0.399, 4.354, 18.072], [2.137, 1.734, 19.165], [5.585, 0.579, 17.497], [9.082, 8.44, 17.553], [2.109, 1.506, 21.265], [2.111, 9.479, 21.464], [9.13, 1.778, 19.144], [0.39, 0.391, 19.542], [3.895, 5.609, 19.605], [0.36, 10.593, 21.751], [5.614, 1.503, 21.265], [5.644, 7.066, 19.206], [2.109, 6.757, 21.267], [2.08, 8.44, 17.618], [3.862, 5.341, 21.746], [3.83, 2.936, 19.41], [3.864, 6.708, 23.22], [7.419, 8.169, 19.397], [9.111, 9.477, 21.459], [3.863, 3.9, 23.273], [3.886, 0.372, 19.568], [5.613, 9.475, 21.458], [5.573, 1.773, 19.125], [7.342, 2.86, 19.262], [7.364, 4.21, 15.879], [0.362, 1.46, 23.226], [0.475, 9.64, 15.884], [9.087, 7.051, 19.099], [2.112, 2.754, 22.851], [9.095, 0.503, 17.577], [7.361, 9.151, 23.275], [0.359, 9.152, 23.276], [0.326, 8.117, 19.361], [9.15, 5.731, 17.444], [2.095, 7.074, 19.156], [2.111, 8.005, 22.852], [3.863, 9.15, 23.274], [0.362, 3.903, 23.278], [2.42, 4.039, 14.9], [7.362, 1.46, 23.224], [5.697, 8.547, 17.79], [3.862, 1.458, 23.22], [2.112, 4.227, 21.462], [9.112, 1.506, 21.268], [5.613, 8.003, 22.848], [9.111, 8.004, 22.848], [10.394, 9.36, 11.982], [5.467, 5.927, 17.468], [6.296, 2.029, 15.482], [8.71, 5.623, 15.044], [0.458, 5.962, 14.483], [5.78, 7.629, 15.866], [7.1, 9.482, 15.698], [6.222, 9.296, 13.096], [7.338, 0.381, 19.56], [1.638, 1.735, 15.482], [6.805, 5.983, 12.085], [1.922, 7.908, 15.191], [1.088, 0.434, 13.625], [7.116, 6.861, 14.349], [9.258, 10.058, 14.483], [2.236, 0.497, 17.555], [2.08, 3.184, 17.595]]}, "notes_on_the_results": {"known_limit": "Where our DFT code holds a lanthanide's 4f shell in the core, it uses pslibrary's PAW files with an added f projector. That projector was set by agreement with VASP, so a repeat in VASP isn't wholly independent. "}, "run_times": ["melt and quench of 2 cells with the learned potential PET-MAD, 64 runs (161 atoms): 2,515 to 6,656 s each on 4 vCPUs (AMD EPYC, Intel Xeon).", "r²SCAN relaxation in our DFT code, 128 runs (161 atoms): 128 to 1,848 s each on 16 vCPUs (AMD EPYC, Intel Xeon).", "HSE06 single point in our DFT code, 4 runs (161 atoms): 502 to 836 s each on 16 vCPUs (AMD EPYC, Intel Xeon)."]}